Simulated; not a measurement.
{"formula": "KSrCuI4", "space_group": "P2_1/m", "property": "relaxed structure and formation energy", "method": {"name": "r²SCAN+rVV10", "program": "our DFT code"}, "notes": ["A learned potential took the relaxation's first steps, and DFT finished it. No distortion of lower symmetry was looked for, except any that an order of spins or orbitals brings, so the crystal may be unstable against one.", "The values with spin–orbit coupling rest on a further run, with no atom moved. All the others leave it out. In our tests on six compounds, our DFT code and VASP differed by 0.01 eV per atom on average in the coupling's effect on the formation energy.", "The hull is built from a list of measured and predicted phases of these elements, in the same method. Most of those were relaxed by a learned potential and then loosely by DFT, which in a few left the potential's cell as it was.", "In our tests the cohesive energies of 22 transition metals missed by 0.4 eV per atom on average, and a compound carries its elements' errors in proportion.", "A label such as I1 counts that element's sites, in the structure's order.", "The formation energy is relative to bcc K, fcc Sr (ferromagnetic in r²SCAN+rVV10, unlike the real metal; the moments lower that metal by about 8 meV per Sr atom), fcc Cu and solid I₂.", "Our list of phases has no other structure of this formula, so none was compared.", "r²SCAN binds monovalent Cu in halides too weakly against divalent Cu and the metal, by 0.3 to 0.5 eV for each Cu atom in our tests against measurement. So it makes the real CuCl, CuBr and CuI unstable, and halides with less Cu too stable.", "r²SCAN+rVV10 puts Cu's and Ag's filled d levels too high, so such a compound's gap is typically 1 to 2 eV too narrow, and can close."], "structure": {"cell": {"a": 7.327, "b": 7.915, "c": 9.401, "beta": 108.4}, "sites": [["K", "2e", 0.2267, 0.25, 0.0525], ["Sr", "2e", 0.2333, 0.25, 0.5601], ["Cu", "2e", 0.771, 0.25, 0.6827], ["I", "2e", 0.567, 0.25, 0.4019], ["I", "2e", 0.5865, 0.25, 0.8764], ["I", "4f", 0.01, 0.5062, 0.7332]], "relaxed_in": "r²SCAN+rVV10", "before_relaxation": {"source": "a calculated one from the Alexandria database", "space_group": "P2_1/m", "cell": {"a": 7.471, "b": 8.087, "c": 9.683, "beta": 108.18}, "sites": [["K", "2e", 0.2344, 0.25, 0.0537], ["Sr", "2e", 0.231, 0.25, 0.5583], ["Cu", "2e", 0.772, 0.25, 0.6789], ["I", "2e", 0.5619, 0.25, 0.4055], ["I", "2e", 0.5805, 0.25, 0.8648], ["I", "4f", 0.0067, 0.504, 0.7278]]}}, "values": {"formation_energy_eV_per_atom": -1.353, "energy_above_hull_meV_per_atom": 28, "cohesive_energy_eV_per_atom": 3.18, "band_gap_eV": 3.08, "gap_is_direct": true, "least_direct_gap_eV": 3.08, "density_g_per_cm3": 4.48, "volume_Å3_per_atom": 36.95, "magnetic_order": "none", "formation_energy_with_spin_orbit_eV_per_atom": -1.336, "band_gap_with_spin_orbit_eV": 2.99, "least_direct_gap_with_spin_orbit_eV": 3.03, "dimensions_of_bonding": 3, "is_polar": false, "nearest_neighbours_Å": {"Cu–I": 2.59, "Sr–I": 3.24, "K–I": 3.44}, "neighbours": {"K": "8 I (6 at 3.44 to 3.60 and 2 at 4.17 Å) and 1 Cu at 3.99 Å [1 more I at 4.45 Å]", "Sr": "8 I (6 at 3.24 to 3.38 and 2 at 4.20 Å) and 2 Cu at 3.74 and 3.91 Å [1 more I at 4.63 Å]", "Cu": "4 I (2 at 2.59 and 2 at 2.62 Å) [CuI₄ tetrahedron, angles 101 to 117°]", "I1": "1 Cu at 2.59 Å, 3 Sr (1 at 3.24 and 2 at 4.20 Å) and 1 K at 3.44 Å", "I2": "1 Cu at 2.59 Å, 1 Sr at 3.27 Å and 3 K (1 at 3.53 and 2 at 4.17 Å)", "I3": "1 Cu at 2.62 Å, 2 Sr at 3.33 and 3.38 Å and 2 K at 3.55 and 3.60 Å"}, "lowest_mixture_of_other_formulas": [{"formula": "KSr2I5", "space_group": "P2_1/c", "share_of_atoms": 0.571, "formation_energy_eV_per_atom": -1.896, "structure_is_from": "the Materials Project"}, {"formula": "Cu4I5", "space_group": "I-4", "share_of_atoms": 0.257, "formation_energy_eV_per_atom": -0.215, "structure_is_from": "OQMD"}, {"formula": "KI", "space_group": "Fm-3m", "share_of_atoms": 0.143, "formation_energy_eV_per_atom": -1.693, "structure_is_from": "the Materials Project"}, {"formula": "Cu", "share_of_atoms": 0.029}], "energy_above_that_mixture_meV_per_atom": 28}, "notes_on_the_results": {"notes": ["Through its 8 I, Sr shares edges with 4 Sr and 4 Cu, and corners with 2 Sr. Through its 4 I, Cu shares edges with 4 Sr. That count leaves out K.", "No moments survive from a start with parallel spins.", "The band gap is direct, at the zone-boundary point k = (0.5, 0, 0). Here k is in the reciprocal axes of the conventional cell."], "on_the_method": {"known_error": "On compounds with a large volume per atom in our tests, it missed measured formation enthalpies by 0.06 eV per atom and volumes by 1.7% on average. Its competing phases and elements may have used any of our builds. Put on one zero, their energies agreed within 0.13 meV per atom in nine of ten, but about one magnetic run in fifty ended in another state."}}, "run_times": {"relaxation_and_ground_state": ["The learned potential PET-MAD, first guess at the structure, which DFT may not use (14 atoms): 12 s on 4 vCPUs (AMD EPYC).", "Our DFT code, r²SCAN+rVV10 single point (14 atoms, 3×3×3 k-mesh, spin-polarised): 15 s on 16 vCPUs (Intel Xeon).", "Our DFT code, r²SCAN+rVV10 single point (14 atoms, 18 k-points): 19 s on 4 vCPUs (Intel Xeon).", "Our DFT code, r²SCAN+rVV10 relaxation, 2 runs (14 atoms): 12 s (3×3×3 k-mesh, 6 steps) and 31 s (80 k-points, 2 steps) on 16 vCPUs (Intel Xeon).", "Our DFT code, r²SCAN+rVV10 single point with band energies, 3 runs (14 atoms, 24 k-points): from 19 s (bands at 27 k-points) to 32 s (bands at 76 k-points) on 16 vCPUs (Intel Xeon), summing to 82 s.", "Our DFT code, r²SCAN+rVV10+SOC single point with band energies (14 atoms, 18 k-points, bands at 11 k-points): 23 s on 16 vCPUs (Intel Xeon).", "Together these used 46 vCPU-minutes."]}}